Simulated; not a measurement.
{"formula": "(NH4)2TiF5", "space_group": "Pnma", "property": "refractive index and optical absorption", "method": {"name": "r²SCAN+U+rVV10 by independent particles, moved to HSE06's gap, without excitons, local fields, phonons or spin–orbit coupling", "program": "dft", "known_error": "We have no test on magnets, and in our tests on 54 other crystals with direct gaps over 1.2 eV, it missed the refractive index measured below the gap by 3% on average."}, "notes": ["In a magnet one shift for all transitions is crude, and those within an ion's own shell, which colour many such crystals, are missing. Local fields would lower the index and the absorption most for light polarised perpendicular to its chains.", "The onsets share the error of HSE06's gap. In our tests on 44 magnetic insulators of 3d metals, HSE06 missed the measured gap, mostly an edge of absorption, by 0.7 eV on average, and was usually too wide.", "The remaining notes are on the crystal's structure and ground state.", "r²SCAN+U+rVV10 can choose the wrong magnetic order, or give one to a crystal that really has none.", "A U can give moments to a compound with one d electron that really has none, as it does the metal SrVO₃, and VO₂, whose ions really pair."], "caution": "Some of these results are doubtful; see the notes after them.", "structure": {"cell": {"a": 6.081, "b": 7.645, "c": 11.296}, "sites": [["N", "4c", 0.0147, 0.25, 0.3585], ["N", "4c", 0.4498, 0.25, 0.796], ["H", "4c", 0.073, 0.25, 0.6415], ["H", "4c", 0.304, 0.25, 0.841], ["H", "4c", 0.3868, 0.25, 0.0829], ["H", "4c", 0.4552, 0.25, 0.2263], ["H", "8d", 0.0335, 0.6385, 0.2454], ["H", "8d", 0.1117, 0.1419, 0.3708], ["Ti", "4a", 0, 0, 0], ["F", "4c", 0.1204, 0.25, 0.9836], ["F", "8d", 0.1129, 0.5338, 0.8346], ["F", "8d", 0.2223, 0.0637, 0.5612]], "relaxed_in": "r²SCAN+U+rVV10 (U = 1.4 eV on Ti)", "starting_structure": "a measured one from the Crystallography Open Database"}, "values": {"refractive_index_at_long_wavelengths": 1.49, "electronic_permittivity": 2.21, "refractive_index_at_589_nm": 1.5, "refractive_index_at_589_nm_by_polarisation": {"along a": 1.52, "along b": 1.48, "along c": 1.49}, "birefringence_at_long_wavelengths": 0.04, "birefringence_at_589_nm": 0.04, "abbe_number": 69, "onset_of_direct_absorption_at_1_per_μm_eV": 3.5, "onset_above_band_gap_eV": 0.15, "onset_of_direct_absorption_at_10_per_μm_eV": 8.09, "direct_absorption_at_589_nm_per_μm": 0, "efficiency_of_an_ideal_solar_cell_0.5_μm_thick_by_direct_absorption_percent": 0.6}, "ground_state": {"method": "r²SCAN+U+rVV10", "program": "dft", "energy_above_hull_meV_per_atom": 0, "magnetic_order": "ferromagnetic", "kind_of_order_is_decided_in_this_method": false}, "notes_on_the_results": {"notes": ["Every transition is moved up by 1.28 eV, which makes the least direct gap 3.35 eV, as in HSE06. That is also its band gap.", "The transition across r²SCAN+U+rVV10's least direct gap, at Γ, is forbidden or nearly so: its Kane energy 2|p|²/m is under 0.01 eV. No transition at that point up to 3.0 eV higher has a mean Kane energy of 1 eV.", "Some polarisation reaches 1 per μm at 3.47 eV, but from 3.68 to 5.69 eV none does, and only at 7.99 eV do they all. By axis, it is first reached at 7.86 eV along a, 3.47 eV along b and 7.99 eV along c. In between, the strongest absorption falls back to 0.00 per μm, at 4.09 eV.", "Up to 10 eV, the mean ε₂, smoothed, has peaks of 1.0 at 8.4 eV and 1.5 at 9.1 eV.", "A weaker band lies below the main absorption, and the onset at 1 per μm may be either's.", "The remaining notes are on the crystal's structure and ground state.", "The magnetic order is undecided, since the lowest states are too close to rank with confidence."]}, "run_times": {"this_property": ["HSE06 single point with band energies (64 atoms, 18 k-points, bands at 6 k-points, spin-polarised): 2.0 min on 16 vCPUs (AMD EPYC).", "r²SCAN+U+rVV10 single point with independent-particle optics, 2 runs (64 atoms, 72 k-points, spin-polarised): 1.9 min (1 k-point for the optics, 100 empty bands) and 36 min (159 empty bands) on 16 vCPUs (AMD EPYC).", "Together these used 11 vCPU-hours."]}}